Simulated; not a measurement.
{"formula": "Cu6Au3Ga", "space_group": "P2_1/m", "property": "relaxed structure and formation energy", "method": {"name": "r²SCAN", "program": "dft", "known_error": "On alloys and other crystals with few anions or none in our tests, it missed measured formation enthalpies by 0.05 eV per atom and volumes by 1.5% on average. Its competing phases and elements may have used any of our builds. Put on one zero, their energies agreed within 0.13 meV per atom in nine of ten, but about one magnetic run in fifty ended in another state."}, "notes": ["A learned potential took the relaxation's first steps, and DFT finished it. No distortion of lower symmetry was looked for, except any that an order of spins or orbitals brings, so the crystal may be unstable against one.", "The values with spin–orbit coupling rest on a further run, with no atom moved. All the others leave it out.", "The hull is built from a list of measured and predicted phases of these elements, in the same method. Most of those were relaxed by a learned potential and then loosely by DFT, which in a few left the potential's cell as it was.", "In our tests the cohesive energies of 22 transition metals missed by 0.4 eV per atom on average, and a compound carries its elements' errors in proportion.", "The states at the Fermi level are averaged over about 0.1 eV.", "A label such as Cu1 counts that element's sites, in the structure's order.", "The formation energy is relative to fcc Cu, fcc Au and α-Ga.", "Our list of phases has no other structure of this formula, so none was compared."], "values": {"formation_energy_eV_per_atom": -0.047, "energy_above_hull_meV_per_atom": 30, "cohesive_energy_eV_per_atom": 3.69, "band_gap_eV": 0.0, "states_at_fermi_level_per_eV_per_atom": 0.28, "unenhanced_sommerfeld_coefficient_mJ_per_K2_per_mol_of_atoms": 0.66, "density_g_per_cm3": 12.63, "volume_Å3_per_atom": 13.7, "magnetic_order": "none", "formation_energy_with_spin_orbit_eV_per_atom": -0.056, "band_gap_with_spin_orbit_eV": 0.0, "states_at_fermi_level_with_spin_orbit_per_eV_per_atom": 0.29, "dimensions_of_bonding": 3, "is_polar": false, "nearest_neighbours_Å": {"Cu–Ga": 2.49, "Cu–Cu": 2.57, "Cu–Au": 2.58}, "neighbours": {"Cu1": "1 Ga at 2.51 Å, 4 Au (1 at 2.58 and 3 at 2.65 Å) and 7 Cu at 2.60 to 2.80 Å [cuboctahedron]", "Cu2": "8 Cu at 2.57 to 2.66 Å, 2 Ga at 2.70 Å and 2 Au at 2.72 Å [cuboctahedron]", "Cu3 and Cu6": "3 Ga at 2.52 to 2.64 Å, 5 Cu at 2.57 to 2.79 Å and 4 Au at 2.73 to 2.81 Å", "Cu4": "5 Cu (1 at 2.62, 2 at 2.78 and 2 at 2.83 Å) and 7 Au at 2.65 to 2.76 Å [cuboctahedron]", "Cu5": "1 Ga at 2.49 Å, 6 Cu (2 at 2.61, 2 at 2.77 and 2 at 2.78 Å) and 5 Au at 2.61 to 2.75 Å [cuboctahedron]", "Au1 and Au2": "8 Cu at 2.65 to 2.81 Å and 4 Au at 2.77 to 2.82 Å [cuboctahedron]", "Au3": "10 Cu at 2.58 to 2.81 Å and 2 Au at 2.82 Å [cuboctahedron]", "Ga": "10 Cu at 2.49 to 2.70 Å and 2 Ga at 2.99 Å [cuboctahedron]"}, "shortest_distances_of_other_pairs_Å": {"Au–Ga": 3.51}, "lowest_mixture_of_other_formulas": [{"formula": "Cu3Au", "space_group": "Pm-3m", "share_of_atoms": 0.8, "formation_energy_eV_per_atom": -0.041, "structure_is_from": "the Materials Project"}, {"formula": "AuGa", "space_group": "Pnma", "share_of_atoms": 0.2, "formation_energy_eV_per_atom": -0.219, "structure_is_from": "the Materials Project"}], "energy_above_that_mixture_meV_per_atom": 30}, "structure": {"cell": {"a": 8.132, "b": 3.905, "c": 8.663, "beta": 95.04}, "sites": [["Cu", "2e", 0.0458, 0.25, 0.3965], ["Cu", "2e", 0.149, 0.25, 0.6964], ["Cu", "2e", 0.2288, 0.25, 0.9916], ["Cu", "2e", 0.4462, 0.25, 0.6024], ["Cu", "2e", 0.659, 0.25, 0.2005], ["Cu", "2e", 0.8689, 0.25, 0.812], ["Au", "2e", 0.3455, 0.25, 0.2974], ["Au", "2e", 0.5526, 0.25, 0.9018], ["Au", "2e", 0.7561, 0.25, 0.496], ["Ga", "2e", 0.9433, 0.25, 0.1148]], "relaxed_in": "r²SCAN", "before_relaxation": {"source": "a calculated one from the Alexandria database", "space_group": "P2_1/m", "cell": {"a": 8.349, "b": 3.916, "c": 8.747, "beta": 94.11}, "sites": [["Cu", "2e", 0.0459, 0.25, 0.3972], ["Cu", "2e", 0.1493, 0.25, 0.6988], ["Cu", "2e", 0.2304, 0.25, 0.9936], ["Cu", "2e", 0.4465, 0.25, 0.6028], ["Cu", "2e", 0.6582, 0.25, 0.1988], ["Cu", "2e", 0.8682, 0.25, 0.81], ["Au", "2e", 0.3452, 0.25, 0.299], ["Au", "2e", 0.5533, 0.25, 0.9014], ["Au", "2e", 0.7559, 0.25, 0.4935], ["Ga", "2e", 0.9432, 0.25, 0.1132]]}}, "notes_on_the_results": {"notes": ["No lower state came from starting with parallel spins.", "Its electrons could fill whole bands, but these overlap the next by at least 1.91 eV."]}, "run_times": {"relaxation_and_ground_state": ["The learned potential PET-MAD, first guess at the structure, which DFT may not use (20 atoms): 14 s on 4 vCPUs (Intel Xeon).", "r²SCAN single point (20 atoms, 36 k-points, spin-polarised): 39 s on 4 vCPUs (Intel Xeon).", "r²SCAN single point, 4 runs (20 atoms): from 17 s (120 k-points, light settings) to 35 s (120 k-points, spin-polarised, light settings) on 16 vCPUs (Intel Xeon), summing to 2.0 min.", "r²SCAN relaxation, 2 runs (20 atoms): 49 s (150 k-points, 4 steps) and 67 s (336 k-points, 6 steps) on 16 vCPUs (Intel Xeon).", "r²SCAN single point with band energies (20 atoms, 180 k-points, bands at 222 k-points): 69 s on 16 vCPUs (Intel Xeon).", "r²SCAN single point with density of states (20 atoms, 72 k-points, 576-point k-mesh for the density of states): 35 s on 16 vCPUs (Intel Xeon).", "r²SCAN+SOC single point with density of states (20 atoms, 72 k-points, 576-point k-mesh for the density of states): 2.5 min on 16 vCPUs (Intel Xeon).", "Together these used 2.2 vCPU-hours."]}}